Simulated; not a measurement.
{"formula": "C20H5F5", "space_group": "P-1", "property": "effective masses", "method": {"name": "r²SCAN+rVV10 without spin–orbit coupling or phonons, as the bare bands' conductivity masses, averaged over each edge's carriers at 300 K", "program": "The DFT code and BoltzTraP2 26.3.1"}, "notes": ["A carrier's mass is the harmonic mean over directions.", "The distance to the next band is the least at one k-point, among the states within 0.1 eV of the edge.", "A density-of-states mass gives the effective density of states at 300 K, and can lie under the conductivity mass where a band isn't parabolic.", "Values are capped at 50 mₑ. A heavier mass is only rough, and the interpolation's noise can make it far too light.", "Coordinates of k are in the reciprocal axes of the conventional cell.", "The remaining notes are on the crystal's structure and ground state.", "In a crystal of molecules, the gap in r²SCAN+rVV10 was typically 35 to 45% narrower than by G₀W₀ in our tests."], "structure": {"cell": {"a": 7.294, "b": 7.71, "c": 13.869, "alpha": 89.27, "beta": 96.71, "gamma": 112.35}, "sites": [["C", "2i", 0.0713, 0.0162, 0.2204], ["C", "2i", 0.0906, 0.1588, 0.2855], ["C", "2i", 0.1267, 0.0581, 0.1275], ["C", "2i", 0.1668, 0.3467, 0.258], ["C", "2i", 0.1829, 0.4916, 0.3229], ["C", "2i", 0.195, 0.6202, 0.3774], ["C", "2i", 0.2032, 0.2442, 0.0998], ["C", "2i", 0.2114, 0.7654, 0.4335], ["C", "2i", 0.2241, 0.3882, 0.1642], ["C", "2i", 0.2294, 0.9042, 0.4825], ["C", "2i", 0.2527, 0.0555, 0.5347], ["C", "2i", 0.2415, 0.5868, 0.8454], ["C", "2i", 0.26, 0.733, 0.9073], ["C", "2i", 0.2719, 0.1946, 0.5839], ["C", "2i", 0.2891, 0.34, 0.6402], ["C", "2i", 0.3015, 0.4696, 0.6939], ["C", "2i", 0.3173, 0.6179, 0.7556], ["C", "2i", 0.3535, 0.9166, 0.8798], ["C", "2i", 0.4137, 0.8054, 0.731], ["C", "2i", 0.4322, 0.9531, 0.792], ["H", "2i", 0.0137, 0.872, 0.2426], ["H", "2i", 0.0487, 0.1275, 0.3579], ["H", "2i", 0.1111, 0.946, 0.0769], ["H", "2i", 0.2457, 0.2767, 0.0274], ["H", "2i", 0.2832, 0.5332, 0.1434], ["F", "2i", 0.1478, 0.4116, 0.8725], ["F", "2i", 0.1885, 0.6991, 0.9927], ["F", "2i", 0.3703, 0.0587, 0.9383], ["F", "2i", 0.4921, 0.8422, 0.6481], ["F", "2i", 0.5281, 0.1296, 0.7686]], "relaxed_in": "r²SCAN+rVV10", "starting_structure": "a measured one from the Crystallography Open Database"}, "values": {"electron_mass_mₑ": 11, "electron_masses_by_direction_mₑ": {"at 24° from [011]": 6.0, "at 4° from a": 9.1, "at 16° from [01−1]": "over 50"}, "electron_density_of_states_mass_mₑ": 10, "effective_density_of_conduction_states_at_300_K_per_cm3": 8.2e+20, "conduction_bottom_at": "zone-boundary point k = (0, 0.5, −0.5)", "distance_to_the_next_conduction_band_eV": 0.04, "hole_mass_mₑ": 21, "hole_masses_by_direction_mₑ": {"at 18° from [1−10]": 11, "at 25° from the normal to the bc plane": 24, "at 6° from [01−1]": "over 50"}, "hole_density_of_states_mass_mₑ": 11, "effective_density_of_valence_states_at_300_K_per_cm3": 9.3e+20, "valence_top_at": "zone-boundary point k = (0, 0, 0.5)", "distance_to_the_next_valence_band_eV": 0.06}, "ground_state": {"method": "r²SCAN+rVV10", "program": "dft", "energy_above_hull_meV_per_atom": 555, "magnetic_order": "none"}, "notes_on_the_results": {"notes": ["Electrons, whose edge lies at the zone-boundary point k = (0, 0.5, −0.5): 6.01 mₑ at 24° from [011], 9.08 at 4° from a and 280 at 16° from [01−1], with a harmonic mean of 10.7. Their density-of-states mass, with all bands and valleys, is 10.2 mₑ. At the edge's own wavevector, the next band lies 0.15 eV higher. Among the states within 0.1 eV of the edge, that vertical distance falls to about 0.04 eV.", "Holes, whose edge lies at the zone-boundary point k = (0, 0, 0.5): 11.2 mₑ at 18° from [1−10], 24.1 at 25° from the normal to the bc plane and 96 at 6° from [01−1], with a harmonic mean of 21.3. Their density-of-states mass, with all bands and valleys, is 11.1 mₑ. At the edge's own wavevector, the next band lies 0.21 eV lower. Among the states within 0.1 eV of the edge, that vertical distance falls to about 0.06 eV.", "The remaining notes are on the crystal's structure and ground state.", "Its volume ends 7% smaller than in the measured structure from which it began. The calculation leaves out thermal and zero-point expansion."], "on_the_method": {"known_error": "We have no test on crystals of molecules or on bands as narrow as its electrons' and holes', whose masses depend strongly on the functional, and whose real carriers often hop as small polarons."}}, "run_times": {"this_property": ["r²SCAN+rVV10 single point with band energies, 5 runs (60 atoms, 18 k-points): from 19 s (bands at 1 k-point) to 3.0 min (bands at 320 k-points) on 16 vCPUs (Intel Xeon), summing to 6.4 min.", "BoltzTraP2, band interpolation and Boltzmann transport (60 atoms, 8 bands, 281 irreducible k-points): 3 s on 4 vCPUs (Intel Xeon).", "Together these used 1.7 vCPU-hours."]}}